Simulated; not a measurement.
{"formula": "SrPdAgGa2", "space_group": "I-4m2", "property": "relaxed structure and formation energy", "method": {"name": "r²SCAN", "program": "dft", "known_error": "On alloys and other crystals with few anions or none in our tests, it missed measured formation enthalpies by 0.05 eV per atom and volumes by 1.5% on average. Its competing phases and elements may have used any of our builds. Put on one zero, their energies agreed within 0.13 meV per atom in nine of ten, but about one magnetic run in fifty ended in another state."}, "notes": ["A learned potential took the relaxation's first steps, and DFT finished it. No distortion of lower symmetry was looked for, except any that an order of spins or orbitals brings, so the crystal may be unstable against one.", "The hull is built from a list of measured and predicted phases of these elements, in the same method. Most of those were relaxed by a learned potential and then loosely by DFT, which in a few left the potential's cell as it was.", "In our tests the cohesive energies of 22 transition metals missed by 0.4 eV per atom on average, and a compound carries its elements' errors in proportion.", "The states at the Fermi level are averaged over about 0.1 eV.", "The formation energy is relative to fcc Sr (ferromagnetic in r²SCAN, unlike the real metal; the moments lower that metal by about 8 meV per Sr atom), fcc Pd (ferromagnetic in r²SCAN, unlike the real metal; the moments lower that metal by about 10 meV per Pd atom), fcc Ag and α-Ga.", "Our list of phases has no other structure of this formula, so none was compared."], "structure": {"cell": {"a": 4.569, "c": 10.035}, "sites": [["Sr", "2a", 0, 0, 0], ["Pd", "2c", 0, 0.5, 0.25], ["Ag", "2d", 0, 0.5, 0.75], ["Ga", "4e", 0, 0, 0.3696]], "relaxed_in": "r²SCAN", "before_relaxation": {"source": "a calculated one from the Alexandria database", "space_group": "I-4m2", "cell": {"a": 4.605, "c": 10.163}, "sites": [["Sr", "2a", 0, 0, 0], ["Pd", "2c", 0, 0.5, 0.25], ["Ag", "2d", 0, 0.5, 0.75], ["Ga", "4e", 0, 0, 0.3705]]}}, "values": {"formation_energy_eV_per_atom": -0.522, "energy_above_hull_meV_per_atom": 52, "cohesive_energy_eV_per_atom": 3.41, "band_gap_eV": 0.0, "states_at_fermi_level_per_eV_per_atom": 0.42, "unenhanced_sommerfeld_coefficient_mJ_per_K2_per_mol_of_atoms": 1.0, "density_g_per_cm3": 7.0, "volume_Å3_per_atom": 20.95, "magnetic_order": "none", "dimensions_of_bonding": 3, "is_polar": false, "nearest_neighbours_Å": {"Ag–Ga": 2.58, "Pd–Ga": 2.58, "Sr–Pd": 3.39}, "neighbours": {"Sr": "4 Pd at 3.39 Å, 4 Ag at 3.39 Å and 10 Ga (8 at 3.49 and 2 at 3.71 Å)", "Pd": "4 Ga at 2.58 Å, 4 Ag at 3.23 Å and 4 Sr at 3.39 Å", "Ag": "4 Ga at 2.58 Å, 4 Pd at 3.23 Å and 4 Sr at 3.39 Å", "Ga": "2 Pd at 2.58 Å, 2 Ag at 2.58 Å, 1 Ga at 2.62 Å and 5 Sr (4 at 3.49 and 1 at 3.71 Å)"}, "lowest_mixture_of_other_formulas": [{"formula": "SrPdGa3", "space_group": "Cmcm", "share_of_atoms": 0.4, "formation_energy_eV_per_atom": -0.659, "structure_is_from": "the Materials Project"}, {"formula": "SrAg5", "space_group": "P6/mmm", "share_of_atoms": 0.24, "formation_energy_eV_per_atom": -0.181, "structure_is_from": "the Materials Project"}, {"formula": "SrPd3Ga2", "space_group": "P6/mmm", "share_of_atoms": 0.24, "formation_energy_eV_per_atom": -0.812, "structure_is_from": "OQMD"}, {"formula": "SrGa2", "space_group": "P6/mmm", "share_of_atoms": 0.12, "formation_energy_eV_per_atom": -0.602, "structure_is_from": "the Materials Project"}], "energy_above_that_mixture_meV_per_atom": 52}, "notes_on_the_results": {"notes": ["No lower state came from starting with parallel spins."]}, "run_times": {"relaxation_and_ground_state": ["The learned potential PET-MAD, first guess at the structure, which DFT may not use (5 atoms): 15 s on 4 vCPUs (Intel Xeon).", "r²SCAN single point, 5 runs (5 atoms): from 9 s (75 k-points, spin-polarised) to 21 s (864 k-points) on 4 vCPUs, summing to 68 s.", "r²SCAN relaxation (5 atoms, 400 k-points, 5 steps): 14 s on 4 vCPUs (AMD EPYC).", "r²SCAN single point with band energies (5 atoms, 400 k-points, bands at 199 k-points): 46 s on 4 vCPUs (Intel Xeon).", "Together these used 9.5 vCPU-minutes."]}}